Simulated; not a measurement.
{"formula": "Y3Mg3Zn2Al", "space_group": "P-62m", "property": "relaxed structure and formation energy", "method": {"name": "r²SCAN", "program": "dft", "known_error": "On alloys and other crystals with few anions or none in our tests, it missed measured formation enthalpies by 0.05 eV per atom and volumes by 1.5% on average. Its competing phases and elements may have used any of our builds. Put on one zero, their energies agreed within 0.13 meV per atom in nine of ten, but about one magnetic run in fifty ended in another state."}, "notes": ["A learned potential took the relaxation's first steps, and DFT finished it. No distortion of lower symmetry was looked for, except any that an order of spins or orbitals brings, so the crystal may be unstable against one.", "The hull is built from a list of measured and predicted phases of these elements, in the same method. Most of those were relaxed by a learned potential and then loosely by DFT, which in a few left the potential's cell as it was.", "In our tests the cohesive energies of 22 transition metals missed by 0.4 eV per atom on average, and a compound carries its elements' errors in proportion.", "The states at the Fermi level are averaged over about 0.1 eV.", "The formation energy is relative to hcp Y (ferromagnetic in r²SCAN, unlike the real metal; the moments lower that metal by about 40 meV per Y atom), hcp Mg, hcp Zn and fcc Al.", "Our list of phases has no other structure of this formula, so none was compared."], "values": {"formation_energy_eV_per_atom": -0.303, "energy_above_hull_meV_per_atom": 39, "cohesive_energy_eV_per_atom": 2.97, "band_gap_eV": 0.0, "states_at_fermi_level_per_eV_per_atom": 0.71, "unenhanced_sommerfeld_coefficient_mJ_per_K2_per_mol_of_atoms": 1.66, "density_g_per_cm3": 3.98, "volume_Å3_per_atom": 23.05, "magnetic_order": "none", "dimensions_of_bonding": 3, "is_polar": false, "nearest_neighbours_Å": {"Mg–Zn": 2.83, "Mg–Al": 2.86, "Y–Al": 3.12}, "neighbours": {"Y": "1 Al at 3.12 Å, 4 Zn at 3.12 Å, 6 Mg (2 at 3.29 and 4 at 3.51 Å) and 4 Y at 3.78 Å", "Mg": "2 Zn at 2.83 Å, 2 Al at 2.86 Å, 2 Mg at 3.09 Å and 6 Y (2 at 3.29 and 4 at 3.51 Å)", "Zn": "3 Mg at 2.83 Å and 6 Y at 3.12 Å", "Al": "6 Mg at 2.86 Å and 3 Y at 3.12 Å"}, "lowest_mixture_of_other_formulas": [{"formula": "YMgZn", "space_group": "P-62m", "share_of_atoms": 0.5, "formation_energy_eV_per_atom": -0.317, "structure_is_from": "the Materials Project"}, {"formula": "Y3Mg3ZnAl2", "space_group": "P-62m", "share_of_atoms": 0.5, "formation_energy_eV_per_atom": -0.367, "structure_is_from": "OQMD"}], "energy_above_that_mixture_meV_per_atom": 39}, "structure": {"cell": {"a": 7.326, "c": 4.464}, "sites": [["Y", "3f", 0.426, 0, 0], ["Mg", "3g", 0.7562, 0, 0.5], ["Zn", "2d", "1/3", "2/3", 0.5], ["Al", "1a", 0, 0, 0]], "relaxed_in": "r²SCAN", "before_relaxation": {"source": "a calculated one from the Open Quantum Materials Database", "space_group": "P-62m", "cell": {"a": 7.593, "c": 4.169}, "sites": [["Y", "3f", 0.4152, 0, 0], ["Mg", "3g", 0.7495, 0, 0.5], ["Zn", "2d", "1/3", "2/3", 0.5], ["Al", "1a", 0, 0, 0]]}}, "notes_on_the_results": {"notes": ["No lower state came from starting with parallel or opposed spins."]}, "run_times": {"relaxation_and_ground_state": ["The learned potential PET-MAD, first guess at the structure, which DFT may not use (9 atoms): 11 s on 4 vCPUs (Intel Xeon).", "r²SCAN single point, 9 runs: from 8 s (9 atoms, 200 k-points, light settings) to 35 s (9 atoms, 200 k-points, spin-polarised, light settings) on 4 vCPUs (AMD EPYC), summing to 2.6 min.", "r²SCAN single point, 3 runs (18 atoms, 144 k-points, spin-polarised, light settings): 16 to 20 s each on 16 vCPUs (AMD EPYC), summing to 53 s.", "r²SCAN relaxation (9 atoms, 225 k-points, 6 steps): 17 s on 4 vCPUs (AMD EPYC).", "r²SCAN relaxation (9 atoms, 539 k-points, 5 steps): 12 s on 16 vCPUs (AMD EPYC).", "r²SCAN single point with band energies (9 atoms, 243 k-points, bands at 116 k-points): 9 s on 16 vCPUs (AMD EPYC).", "Together these used 32 vCPU-minutes."]}}